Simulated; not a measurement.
{"fragment": "CH2C(CH2)NH2", "formula": "C3H6N", "face": "θ-CuAl₂(001)", "about": "Part of a network of reactions for the thermal atomic layer deposition of CuAl2 on itself. The slab was cut from the crystal at rev-vdW-DF2's lattice (a = 6.044, c = 4.870 Å), and is 7.1 Å thick, with its lowest 55% of atoms held and Al outermost. In rev-vdW-DF2 it had the lowest surface energy of 29 endings of 9 low-index faces that aren't polar, each in its smallest cell, at chemical potentials midway between those of the film's equilibria with its two neighbouring solids. In rev-vdW-DF2's tests of this slab with Cl, CO and an adatom, a finer k-mesh than the energies' moved an energy of adsorption by up to 0.07 eV (5.8%), a wider cell (where the site was the same) by 0.02 eV (1.8%), and more held layers by 0.10 eV (8.0%), where the percentages are of those energies' mean size. The film is taken to be this form of the crystal, though it may grow in another, or be amorphous.", "method": "Plane-wave PAW DFT. rev-vdW-DF2 made the structures and vibrations, from starts that learned potentials proposed, and r²SCAN+rVV10, optB88-vdW and RPBE are single points on those structures. optB88-vdW is close kin to rev-vdW-DF2, so their agreement shows little, and RPBE has no dispersion, so it binds large fragments too weakly. A star marks what is adsorbed. Each fragment is alone in its cell on a clean face, where a film that grows is crowded and rough. Energies are electronic, with no zero-point energy unless they say so. The slab is Al64Cu24, with its lowest 48 atoms held, in a cell of 1.46 nm² by 22.5 Å, with a dipole correction. Its k-mesh is 3×3 for structures and 3×3 for energies, which are extrapolated from a Gaussian smearing of 0.2 eV. Each energy had a search for lower electronic states. rev-vdW-DF2's also tested for a magnet, and the other methods have spin only where it found one. Free molecules and solids were relaxed in rev-vdW-DF2 too, in cells and meshes of their own, and each method has one cutoff for them and the slab. Atoms count as bonded within 1.22 times the sum of their covalent radii plus 0.1 Å, and hollows of different stacking aren't told apart. Wavenumbers are with the slab held still, so by the reduced mass the stretch of a bond to one of its atoms is too low, by up to about half where that atom is much the lighter.", "search": "The learned potential PET-MAD relaxed 112 starts, which were made by docking it at random sites. It then tried 64 changes to the lowest. Another learned potential relaxed 144 more starts. DFT relaxed 5 of the proposed structures.", "known_errors": ["Against 9 binding energies of H, O and small molecules on Ru, Rh and Ir, derived from measurements, the mean absolute error was 0.33 eV (29% of the mean size) in rev-vdW-DF2, 0.49 (43%) in r²SCAN+rVV10, 0.33 (29%) in optB88-vdW and 0.29 (25%) in RPBE. In rev-vdW-DF2, all of them were too strong. RPBE's error is mostly that of NH₃ and two alkanes, which it binds too weakly or not at all. In rev-vdW-DF2, 7 differences between them of over 0.2 eV (0.61 on average) were 25% off, and 100% had the right sign. So rev-vdW-DF2 missed our pass mark (0.2 eV and 25%, with differences under 50% off and 85% right in sign). Trends between faces are barely tested. No measured case had a halogen, a precursor or a large ligand, or was on Mo or a compound.", "A random 75 early fragments were searched again, about three times as hard and from another seed. In rev-vdW-DF2 that found a state over 0.1 eV lower (3% of a mean formation energy) in 6 of them, by at most 0.8 eV. The larger ones among them had had about 50 to 65 starts on PET-MAD, where later ones have 112."], "formation_energy_eV": {"reaction": "3 CH4(g) + NH3(g) → CH2C(CH2)NH2* + 4.5 H2(g)", "rev-vdW-DF2": 2.16, "r²SCAN+rVV10": 2.5, "optB88-vdW": 2.07, "RPBE": 3.26, "range": "1.19 eV, 48% of their mean size (0.43 eV without RPBE)", "signs": "agree"}, "in_rev-vdW-DF2": {"bonded": "C to 1 Al (×2)", "bonds_to_the_slab_Å": {"C1–Al(s)": [2.13], "C5–Al(s)": [2.14]}, "own_bonds_Å": {"C1–C4": 1.44, "C4–C5": 1.44, "C4–N8": 1.35}, "bader_charge_e": -0.77, "bader_charges_e": {"C1": -0.49, "C4": 0.48, "C5": -0.49, "N8": -1.15}, "work_function_eV": {"clean": 4.06, "with_it": 3.56}, "largest_move_of_a_slab_atom_Å": 0.48, "wavenumbers_cm-1": "69 93 118 150 317 322 410 417 456 550 650 666 707 837 896 935 1006 1050 1058 1354 1395 1449 1458 1602 2979 2987 3049 3061 3440 3557", "poses_and_their_eV_above_it_on_the_structures_mesh": [["C to 1 Al (×2)", 0.0], ["C to 1 Al (×2); N to 1 Al", 0.05], ["C to 1 Al; N to 1 Al", 0.2]], "structure_Å": "C1 0.00 0.00 2.42; H2 0.66 0.77 2.84; H3 -1.06 0.22 2.60; C4 0.37 -1.36 2.72; C5 -0.51 -2.46 2.45; H6 -1.57 -2.23 2.64; H7 -0.21 -3.41 2.92; N8 1.64 -1.62 3.07; H9 2.34 -0.88 3.06; H10 1.98 -2.58 3.09; Al(s) 0.20 0.11 0.30; Al(s) -0.61 -2.88 0.36"}, "run_times": ["a search for a fragment's poses with the learned potential PET-MAD (98 atoms): 517 s on 16 vCPUs (Intel Xeon).", "relaxations with a learned potential, and not DFT (98 atoms): 19 s on one shared H100.", "rev-vdW-DF2 relaxation of a slab, 6 runs (88 to 98 atoms): 45 to 516 s each on 16 vCPUs (AMD EPYC, Intel Xeon).", "rev-vdW-DF2 single point on a slab, with a search for lower electronic states, 3 runs (88 to 98 atoms): 23 to 293 s each on 16 vCPUs (AMD EPYC).", "r²SCAN+rVV10 single point on a slab, with a search for lower electronic states, 2 runs (88 to 98 atoms): 96 to 118 s each on 16 vCPUs (AMD EPYC).", "optB88-vdW single point on a slab, with a search for lower electronic states, 2 runs (88 to 98 atoms): 29 to 40 s each on 16 vCPUs (AMD EPYC).", "RPBE single point on a slab, with a search for lower electronic states, 2 runs (88 to 98 atoms): 28 to 29 s each on 16 vCPUs (AMD EPYC).", "rev-vdW-DF2 force constants of an adsorbate by finite differences in the DFT code, 2 runs (98 atoms): 888 to 919 s each on 16 vCPUs (AMD EPYC)."]}